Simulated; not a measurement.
{"series": "On surfaces of AlF₃, a metal atom takes 3 CH₃ in exchange for the surface's halide", "what_changes": "the face or the site", "about": "These values are gathered from the members' own records, and the series may have further members that aren't given here. A pair of members is compared in the methods that have both. The methods disagree on it if two put it in opposite orders, each by more than any stated margin, and it's otherwise too close to tell if one is within that margin. Signs are counted likewise. A percentage is null where the mean size is within the margin. Agreement between methods doesn't show that they're right.", "quantities": [{"quantity": "the energy to take up the last ligand from its acid, in eV", "methods_and_checks": ["A model of a step in thermal atomic layer etching. Materials and reagents are varied systematically, so this pair needn't be a known or workable etch. Each value is the energy of its equation's right side less the left, so a large positive one is a very unfavourable step. What isn't in square brackets is a gas. Each gas is the one written molecule, though some would condense or form dimers, as those of Al and Ga do strongly. Plane-wave PAW DFT, with no zero-point terms. Learned potentials proposed the structures, r²SCAN+rVV10 converged them, and any other method is a single point on those. RPBE has no dispersion term, so can put a state that dispersion binds, as it does a large adsorbed molecule, far too high. This sort missed our check against the temperatures at which chlorosilanes and TiCl₄ begin to etch fluoride powders, which tests only an order. Over 17 cases, the energy of an atom's whole removal from one flat face in r²SCAN+rVV10 put 28 of 38 like pairs (74%) in the measured order, where the mark was 75% and chance gives 50%. Those cases rest on seven slabs, and no other ligand or sort of surface was tested. With two or more ligands on the atom, one search alone can miss a far lower form. "], "members": [{"member": "amorphous AlF₃", "note": "[Al with 2 CH₃] + CH₄ → [Al with 3 CH₃] + HF. By a learned potential, the surface with 3 CH₃ on its Al atom and 3 F fewer is metastable by about 0.8 eV. Its own record lists a doubt.", "r²SCAN+rVV10": 3.01, "HSE06-D3(BJ)": 2.82, "rev-vdW-DF2": 2.87, "RPBE": 2.98, "ωB97M-V": 2.94}, {"member": "α-AlF₃(01-12) at its fivefold site", "note": "[Al with 2 CH₃] + CH₄ → [Al with 3 CH₃] + HF. With 2 CH₃, a form with a ligand on a neighbouring atom may lie lower. With 2 CH₃, a ligand is mainly bonded to a neighbouring Al atom. With 3 CH₃, the Al atom has moved 3.7 Å from its site, and is already partly removed. By a learned potential, the surface with 3 CH₃ on its Al atom and 3 F fewer is metastable by about 1.7 eV.", "r²SCAN+rVV10": 3.05, "HSE06-D3(BJ)": 2.8, "rev-vdW-DF2": 2.8, "RPBE": 2.57, "ωB97M-V": 3.02}, {"member": "α-AlF₃(01-12) at its sixfold site", "note": "[Al with 2 CH₃] + CH₄ → [Al with 3 CH₃] + HF. With 2 CH₃, a form with a ligand on a neighbouring atom may lie lower. By a learned potential, the surface with 3 CH₃ on its Al atom and 3 F fewer is metastable by about 1.0 eV.", "r²SCAN+rVV10": 2.79, "HSE06-D3(BJ)": 2.59, "rev-vdW-DF2": 2.62, "RPBE": 2.67, "ωB97M-V": 2.77}, {"member": "α-AlF₃(01-12) with one added AlF₃ unit", "note": "[Al with 2 CH₃] + CH₄ → [Al with 3 CH₃] + HF. With 3 CH₃, the Al atom has moved 2.4 Å from its site, and is already partly removed. With 3 CH₃, a ligand is mainly bonded to a neighbouring Al atom. By a learned potential, the surface with 3 CH₃ on its Al atom and 3 F fewer is metastable by about 1.1 eV.", "r²SCAN+rVV10": 3.05, "HSE06-D3(BJ)": 2.85, "rev-vdW-DF2": 2.85, "RPBE": 2.84, "ωB97M-V": 2.95}, {"member": "α-AlF₃(11-20)", "note": "[Al with 2 CH₃] + CH₄ → [Al with 3 CH₃] + HF. With 3 CH₃, the Al atom has moved 2.2 Å from its site, and is already partly removed. By a learned potential, the surface with 2 CH₃ on its Al atom and 2 F fewer is metastable by about 1.5 eV.", "r²SCAN+rVV10": 2.67, "HSE06-D3(BJ)": 2.47, "rev-vdW-DF2": 2.54, "RPBE": 2.65, "ωB97M-V": 2.59}], "agreement": {"margin": 0.03, "all methods but RPBE": {"on_each_member's_sign": {"agree": 5, "disagree": 0}, "on_each_pair's_order": {"agree": 7, "disagree": 2, "too_close_to_tell": 1}}, "all methods": {"on_each_member's_sign": {"agree": 5, "disagree": 0}, "on_each_pair's_order": {"agree": 4, "disagree": 5, "too_close_to_tell": 1}}, "HSE06-D3(BJ) against r²SCAN+rVV10": {"on_each_member's_sign": {"agree": 5, "disagree": 0}, "on_each_pair's_order": {"agree": 7, "disagree": 0, "too_close_to_tell": 3}, "mean_difference": -0.208, "mean_absolute_difference_as_percent_of_the_mean_size": 7.1, "mean_absolute_difference_in_changes_between_members_as_percent_of_their_mean_size": 11.8}, "rev-vdW-DF2 against r²SCAN+rVV10": {"on_each_member's_sign": {"agree": 5, "disagree": 0}, "on_each_pair's_order": {"agree": 7, "disagree": 1, "too_close_to_tell": 2}, "mean_difference": -0.178, "mean_absolute_difference_as_percent_of_the_mean_size": 6.1, "mean_absolute_difference_in_changes_between_members_as_percent_of_their_mean_size": 29.4}, "ωB97M-V against r²SCAN+rVV10": {"on_each_member's_sign": {"agree": 5, "disagree": 0}, "on_each_pair's_order": {"agree": 8, "disagree": 0, "too_close_to_tell": 2}, "mean_difference": -0.06, "mean_absolute_difference_as_percent_of_the_mean_size": 2.1, "mean_absolute_difference_in_changes_between_members_as_percent_of_their_mean_size": 20.6}, "RPBE against r²SCAN+rVV10": {"on_each_member's_sign": {"agree": 5, "disagree": 0}, "on_each_pair's_order": {"agree": 4, "disagree": 4, "too_close_to_tell": 2}, "mean_difference": -0.172, "mean_absolute_difference_as_percent_of_the_mean_size": 5.9, "mean_absolute_difference_in_changes_between_members_as_percent_of_their_mean_size": 107.8}}}, {"quantity": "the energy for the atom to leave with its ligands, in eV", "methods_and_checks": ["A model of a step in thermal atomic layer etching. Materials and reagents are varied systematically, so this pair needn't be a known or workable etch. Each value is the energy of its equation's right side less the left, so a large positive one is a very unfavourable step. What isn't in square brackets is a gas. Each gas is the one written molecule, though some would condense or form dimers, as those of Al and Ga do strongly. Plane-wave PAW DFT, with no zero-point terms. Learned potentials proposed the structures, r²SCAN+rVV10 converged them, and any other method is a single point on those. RPBE has no dispersion term, so can put a state that dispersion binds, as it does a large adsorbed molecule, far too high. This sort missed our check against the temperatures at which chlorosilanes and TiCl₄ begin to etch fluoride powders, which tests only an order. Over 17 cases, the energy of an atom's whole removal from one flat face in r²SCAN+rVV10 put 28 of 38 like pairs (74%) in the measured order, where the mark was 75% and chance gives 50%. Those cases rest on seven slabs, and no other ligand or sort of surface was tested. With two or more ligands on the atom, one search alone can miss a far lower form. "], "members": [{"member": "amorphous AlF₃", "note": "[Al with 3 CH₃] → [vacancy] + Al(CH₃)₃. By a learned potential, the surface with 3 CH₃ on its Al atom and 3 F fewer is metastable by about 0.8 eV. Its own record lists a doubt.", "r²SCAN+rVV10": 2.34, "HSE06-D3(BJ)": 2.03, "rev-vdW-DF2": 1.79, "RPBE": 0.11, "ωB97M-V": 2.22}, {"member": "α-AlF₃(01-12) at its fivefold site", "note": "[Al with 3 CH₃] → [vacancy] + Al(CH₃)₃. With 3 CH₃, the Al atom has moved 3.7 Å from its site, and is already partly removed. By a learned potential, the surface with 3 CH₃ on its Al atom and 3 F fewer is metastable by about 1.7 eV. In r²SCAN+rVV10 the vacancy can heal by 0.7 eV.", "r²SCAN+rVV10": 2.45, "HSE06-D3(BJ)": 2.23, "rev-vdW-DF2": 1.94, "RPBE": 0.51, "ωB97M-V": 2.29}, {"member": "α-AlF₃(01-12) at its sixfold site", "note": "[Al with 3 CH₃] → [vacancy] + Al(CH₃)₃. By a learned potential, the surface with 3 CH₃ on its Al atom and 3 F fewer is metastable by about 1.0 eV. In r²SCAN+rVV10 the vacancy can heal by 0.8 eV.", "r²SCAN+rVV10": 3.58, "HSE06-D3(BJ)": 3.34, "rev-vdW-DF2": 2.97, "RPBE": 1.34, "ωB97M-V": 3.38}, {"member": "α-AlF₃(01-12) with one added AlF₃ unit", "note": "[Al with 3 CH₃] → [vacancy] + Al(CH₃)₃. With 3 CH₃, the Al atom has moved 2.4 Å from its site, and is already partly removed. With 3 CH₃, a ligand is mainly bonded to a neighbouring Al atom. By a learned potential, the surface with 3 CH₃ on its Al atom and 3 F fewer is metastable by about 1.1 eV.", "r²SCAN+rVV10": 2.05, "HSE06-D3(BJ)": 1.96, "rev-vdW-DF2": 1.8, "RPBE": 0.87, "ωB97M-V": 2.01}, {"member": "α-AlF₃(11-20)", "note": "[Al with 3 CH₃] → [vacancy] + Al(CH₃)₃. With 3 CH₃, the Al atom has moved 2.2 Å from its site, and is already partly removed. By a learned potential, the surface with 3 CH₃ on its Al atom and 3 F fewer is metastable by about 1.2 eV. In r²SCAN+rVV10 the vacancy can heal by 0.9 eV.", "r²SCAN+rVV10": 2.24, "HSE06-D3(BJ)": 1.99, "rev-vdW-DF2": 1.72, "RPBE": 0.16, "ωB97M-V": 2.12}], "agreement": {"margin": 0.03, "all methods but RPBE": {"on_each_member's_sign": {"agree": 5, "disagree": 0}, "on_each_pair's_order": {"agree": 8, "disagree": 1, "too_close_to_tell": 1}}, "all methods": {"on_each_member's_sign": {"agree": 5, "disagree": 0}, "on_each_pair's_order": {"agree": 6, "disagree": 4}}, "HSE06-D3(BJ) against r²SCAN+rVV10": {"on_each_member's_sign": {"agree": 5, "disagree": 0}, "on_each_pair's_order": {"agree": 9, "disagree": 0, "too_close_to_tell": 1}, "mean_difference": -0.222, "mean_absolute_difference_as_percent_of_the_mean_size": 8.8, "mean_absolute_difference_in_changes_between_members_as_percent_of_their_mean_size": 14.4}, "rev-vdW-DF2 against r²SCAN+rVV10": {"on_each_member's_sign": {"agree": 5, "disagree": 0}, "on_each_pair's_order": {"agree": 8, "disagree": 1, "too_close_to_tell": 1}, "mean_difference": -0.488, "mean_absolute_difference_as_percent_of_the_mean_size": 19.3, "mean_absolute_difference_in_changes_between_members_as_percent_of_their_mean_size": 23.2}, "ωB97M-V against r²SCAN+rVV10": {"on_each_member's_sign": {"agree": 5, "disagree": 0}, "on_each_pair's_order": {"agree": 10, "disagree": 0}, "mean_difference": -0.128, "mean_absolute_difference_as_percent_of_the_mean_size": 5.1, "mean_absolute_difference_in_changes_between_members_as_percent_of_their_mean_size": 11.0}, "RPBE against r²SCAN+rVV10": {"on_each_member's_sign": {"agree": 5, "disagree": 0}, "on_each_pair's_order": {"agree": 6, "disagree": 4}, "mean_difference": -1.93, "mean_absolute_difference_as_percent_of_the_mean_size": 76.4, "mean_absolute_difference_in_changes_between_members_as_percent_of_their_mean_size": 73.7}}}, {"quantity": "the energy of the whole removal from this site, in eV", "methods_and_checks": ["A model of a step in thermal atomic layer etching. Materials and reagents are varied systematically, so this pair needn't be a known or workable etch. Each value is the energy of its equation's right side less the left, so a large positive one is a very unfavourable step. What isn't in square brackets is a gas. Each gas is the one written molecule, though some would condense or form dimers, as those of Al and Ga do strongly. Plane-wave PAW DFT, with no zero-point terms. Learned potentials proposed the structures, r²SCAN+rVV10 converged them, and any other method is a single point on those. RPBE has no dispersion term, so can put a state that dispersion binds, as it does a large adsorbed molecule, far too high. This sort missed our check against the temperatures at which chlorosilanes and TiCl₄ begin to etch fluoride powders, which tests only an order. Over 17 cases, the energy of an atom's whole removal from one flat face in r²SCAN+rVV10 put 28 of 38 like pairs (74%) in the measured order, where the mark was 75% and chance gives 50%. Those cases rest on seven slabs, and no other ligand or sort of surface was tested. With two or more ligands on the atom, one search alone can miss a far lower form. "], "members": [{"member": "amorphous AlF₃", "note": "[surface] + 3 CH₄ → [vacancy] + Al(CH₃)₃ + 3 HF. Its own record lists a doubt.", "r²SCAN+rVV10": 10.36, "HSE06-D3(BJ)": 9.51, "rev-vdW-DF2": 9.42, "RPBE": 8.03, "ωB97M-V": 9.98}, {"member": "α-AlF₃(01-12) at its fivefold site", "note": "[surface] + 3 CH₄ → [vacancy] + Al(CH₃)₃ + 3 HF. In r²SCAN+rVV10 the vacancy can heal by 0.7 eV.", "r²SCAN+rVV10": 11.67, "HSE06-D3(BJ)": 10.81, "rev-vdW-DF2": 10.49, "RPBE": 8.84, "ωB97M-V": 11.25}, {"member": "α-AlF₃(01-12) at its sixfold site", "note": "[surface] + 3 CH₄ → [vacancy] + Al(CH₃)₃ + 3 HF. In r²SCAN+rVV10 the vacancy can heal by 0.8 eV.", "r²SCAN+rVV10": 11.73, "HSE06-D3(BJ)": 10.88, "rev-vdW-DF2": 10.54, "RPBE": 8.93, "ωB97M-V": 11.31}, {"member": "α-AlF₃(01-12) with one added AlF₃ unit", "note": "[surface] + 3 CH₄ → [vacancy] + Al(CH₃)₃ + 3 HF.", "r²SCAN+rVV10": 9.48, "HSE06-D3(BJ)": 8.77, "rev-vdW-DF2": 8.58, "RPBE": 7.42, "ωB97M-V": 9.1}, {"member": "α-AlF₃(11-20)", "note": "[surface] + 3 CH₄ → [vacancy] + Al(CH₃)₃ + 3 HF. In r²SCAN+rVV10 the vacancy can heal by 0.9 eV.", "r²SCAN+rVV10": 10.25, "HSE06-D3(BJ)": 9.48, "rev-vdW-DF2": 9.25, "RPBE": 7.84, "ωB97M-V": 9.84}], "agreement": {"margin": 0.03, "all methods but RPBE": {"on_each_member's_sign": {"agree": 5, "disagree": 0}, "on_each_pair's_order": {"agree": 9, "disagree": 0, "too_close_to_tell": 1}}, "all methods": {"on_each_member's_sign": {"agree": 5, "disagree": 0}, "on_each_pair's_order": {"agree": 9, "disagree": 0, "too_close_to_tell": 1}}, "HSE06-D3(BJ) against r²SCAN+rVV10": {"on_each_member's_sign": {"agree": 5, "disagree": 0}, "on_each_pair's_order": {"agree": 9, "disagree": 0, "too_close_to_tell": 1}, "mean_difference": -0.808, "mean_absolute_difference_as_percent_of_the_mean_size": 7.6, "mean_absolute_difference_in_changes_between_members_as_percent_of_their_mean_size": 6.4}, "rev-vdW-DF2 against r²SCAN+rVV10": {"on_each_member's_sign": {"agree": 5, "disagree": 0}, "on_each_pair's_order": {"agree": 10, "disagree": 0}, "mean_difference": -1.04, "mean_absolute_difference_as_percent_of_the_mean_size": 9.7, "mean_absolute_difference_in_changes_between_members_as_percent_of_their_mean_size": 13.9}, "ωB97M-V against r²SCAN+rVV10": {"on_each_member's_sign": {"agree": 5, "disagree": 0}, "on_each_pair's_order": {"agree": 10, "disagree": 0}, "mean_difference": -0.402, "mean_absolute_difference_as_percent_of_the_mean_size": 3.8, "mean_absolute_difference_in_changes_between_members_as_percent_of_their_mean_size": 2.0}, "RPBE against r²SCAN+rVV10": {"on_each_member's_sign": {"agree": 5, "disagree": 0}, "on_each_pair's_order": {"agree": 10, "disagree": 0}, "mean_difference": -2.49, "mean_absolute_difference_as_percent_of_the_mean_size": 23.2, "mean_absolute_difference_in_changes_between_members_as_percent_of_their_mean_size": 34.0}}}, {"quantity": "the energy to take up the last ligand from another reagent, in eV", "methods_and_checks": ["A model of a step in thermal atomic layer etching. Materials and reagents are varied systematically, so this pair needn't be a known or workable etch. Each value is the energy of its equation's right side less the left, so a large positive one is a very unfavourable step. What isn't in square brackets is a gas. Each gas is the one written molecule, though some would condense or form dimers, as those of Al and Ga do strongly. Plane-wave PAW DFT, with no zero-point terms. Learned potentials proposed the structures, r²SCAN+rVV10 converged them, and any other method is a single point on those. RPBE has no dispersion term, so can put a state that dispersion binds, as it does a large adsorbed molecule, far too high. This sort missed our check against the temperatures at which chlorosilanes and TiCl₄ begin to etch fluoride powders, which tests only an order. Over 17 cases, the energy of an atom's whole removal from one flat face in r²SCAN+rVV10 put 28 of 38 like pairs (74%) in the measured order, where the mark was 75% and chance gives 50%. Those cases rest on seven slabs, and no other ligand or sort of surface was tested. With two or more ligands on the atom, one search alone can miss a far lower form. "], "members": [{"member": "amorphous AlF₃", "note": "[Al with 2 CH₃] + Al(CH₃)₃ → [Al with 3 CH₃] + AlF(CH₃)₂. By a learned potential, the surface with 3 CH₃ on its Al atom and 3 F fewer is metastable by about 0.8 eV. Its own record lists a doubt.", "r²SCAN+rVV10": 0.84, "HSE06-D3(BJ)": 0.78, "rev-vdW-DF2": 0.77, "RPBE": 0.92, "ωB97M-V": 0.82}, {"member": "α-AlF₃(01-12) at its fivefold site", "note": "[Al with 2 CH₃] + Al(CH₃)₃ → [Al with 3 CH₃] + AlF(CH₃)₂. With 2 CH₃, a form with a ligand on a neighbouring atom may lie lower. With 2 CH₃, a ligand is mainly bonded to a neighbouring Al atom. With 3 CH₃, the Al atom has moved 3.7 Å from its site, and is already partly removed. By a learned potential, the surface with 3 CH₃ on its Al atom and 3 F fewer is metastable by about 1.7 eV.", "r²SCAN+rVV10": 0.88, "HSE06-D3(BJ)": 0.76, "rev-vdW-DF2": 0.69, "RPBE": 0.51, "ωB97M-V": 0.9}, {"member": "α-AlF₃(01-12) at its sixfold site", "note": "[Al with 2 CH₃] + Al(CH₃)₃ → [Al with 3 CH₃] + AlF(CH₃)₂. With 2 CH₃, a form with a ligand on a neighbouring atom may lie lower. By a learned potential, the surface with 3 CH₃ on its Al atom and 3 F fewer is metastable by about 1.0 eV.", "r²SCAN+rVV10": 0.62, "HSE06-D3(BJ)": 0.55, "rev-vdW-DF2": 0.52, "RPBE": 0.61, "ωB97M-V": 0.65}, {"member": "α-AlF₃(01-12) with one added AlF₃ unit", "note": "[Al with 2 CH₃] + Al(CH₃)₃ → [Al with 3 CH₃] + AlF(CH₃)₂. With 3 CH₃, the Al atom has moved 2.4 Å from its site, and is already partly removed. With 3 CH₃, a ligand is mainly bonded to a neighbouring Al atom. By a learned potential, the surface with 3 CH₃ on its Al atom and 3 F fewer is metastable by about 1.1 eV.", "r²SCAN+rVV10": 0.88, "HSE06-D3(BJ)": 0.81, "rev-vdW-DF2": 0.74, "RPBE": 0.78, "ωB97M-V": 0.83}, {"member": "α-AlF₃(11-20)", "note": "[Al with 2 CH₃] + Al(CH₃)₃ → [Al with 3 CH₃] + AlF(CH₃)₂. With 3 CH₃, the Al atom has moved 2.2 Å from its site, and is already partly removed. By a learned potential, the surface with 2 CH₃ on its Al atom and 2 F fewer is metastable by about 1.5 eV.", "r²SCAN+rVV10": 0.5, "HSE06-D3(BJ)": 0.43, "rev-vdW-DF2": 0.44, "RPBE": 0.59, "ωB97M-V": 0.48}], "agreement": {"margin": 0.03, "all methods but RPBE": {"on_each_member's_sign": {"agree": 5, "disagree": 0}, "on_each_pair's_order": {"agree": 7, "disagree": 2, "too_close_to_tell": 1}}, "all methods": {"on_each_member's_sign": {"agree": 5, "disagree": 0}, "on_each_pair's_order": {"agree": 4, "disagree": 5, "too_close_to_tell": 1}}, "HSE06-D3(BJ) against r²SCAN+rVV10": {"on_each_member's_sign": {"agree": 5, "disagree": 0}, "on_each_pair's_order": {"agree": 7, "disagree": 0, "too_close_to_tell": 3}, "mean_difference": -0.078, "mean_absolute_difference_as_percent_of_the_mean_size": 10.5, "mean_absolute_difference_in_changes_between_members_as_percent_of_their_mean_size": 11.8}, "rev-vdW-DF2 against r²SCAN+rVV10": {"on_each_member's_sign": {"agree": 5, "disagree": 0}, "on_each_pair's_order": {"agree": 7, "disagree": 1, "too_close_to_tell": 2}, "mean_difference": -0.112, "mean_absolute_difference_as_percent_of_the_mean_size": 15.1, "mean_absolute_difference_in_changes_between_members_as_percent_of_their_mean_size": 32.4}, "ωB97M-V against r²SCAN+rVV10": {"on_each_member's_sign": {"agree": 5, "disagree": 0}, "on_each_pair's_order": {"agree": 8, "disagree": 0, "too_close_to_tell": 2}, "mean_difference": -0.008, "mean_absolute_difference_as_percent_of_the_mean_size": 3.8, "mean_absolute_difference_in_changes_between_members_as_percent_of_their_mean_size": 19.6}, "RPBE against r²SCAN+rVV10": {"on_each_member's_sign": {"agree": 5, "disagree": 0}, "on_each_pair's_order": {"agree": 4, "disagree": 4, "too_close_to_tell": 2}, "mean_difference": -0.062, "mean_absolute_difference_as_percent_of_the_mean_size": 17.5, "mean_absolute_difference_in_changes_between_members_as_percent_of_their_mean_size": 107.8}}}, {"quantity": "the energy of the whole removal from this site by that reagent, in eV", "methods_and_checks": ["A model of a step in thermal atomic layer etching. Materials and reagents are varied systematically, so this pair needn't be a known or workable etch. Each value is the energy of its equation's right side less the left, so a large positive one is a very unfavourable step. What isn't in square brackets is a gas. Each gas is the one written molecule, though some would condense or form dimers, as those of Al and Ga do strongly. Plane-wave PAW DFT, with no zero-point terms. Learned potentials proposed the structures, r²SCAN+rVV10 converged them, and any other method is a single point on those. RPBE has no dispersion term, so can put a state that dispersion binds, as it does a large adsorbed molecule, far too high. This sort missed our check against the temperatures at which chlorosilanes and TiCl₄ begin to etch fluoride powders, which tests only an order. Over 17 cases, the energy of an atom's whole removal from one flat face in r²SCAN+rVV10 put 28 of 38 like pairs (74%) in the measured order, where the mark was 75% and chance gives 50%. Those cases rest on seven slabs, and no other ligand or sort of surface was tested. With two or more ligands on the atom, one search alone can miss a far lower form. "], "members": [{"member": "amorphous AlF₃", "note": "[surface] + 2 Al(CH₃)₃ → [vacancy] + 3 AlF(CH₃)₂. Its own record lists a doubt.", "r²SCAN+rVV10": 3.85, "HSE06-D3(BJ)": 3.39, "rev-vdW-DF2": 3.11, "RPBE": 1.85, "ωB97M-V": 3.64}, {"member": "α-AlF₃(01-12) at its fivefold site", "note": "[surface] + 2 Al(CH₃)₃ → [vacancy] + 3 AlF(CH₃)₂. In r²SCAN+rVV10 the vacancy can heal by 0.7 eV.", "r²SCAN+rVV10": 5.16, "HSE06-D3(BJ)": 4.69, "rev-vdW-DF2": 4.18, "RPBE": 2.66, "ωB97M-V": 4.9}, {"member": "α-AlF₃(01-12) at its sixfold site", "note": "[surface] + 2 Al(CH₃)₃ → [vacancy] + 3 AlF(CH₃)₂. In r²SCAN+rVV10 the vacancy can heal by 0.8 eV.", "r²SCAN+rVV10": 5.22, "HSE06-D3(BJ)": 4.76, "rev-vdW-DF2": 4.24, "RPBE": 2.75, "ωB97M-V": 4.96}, {"member": "α-AlF₃(01-12) with one added AlF₃ unit", "note": "[surface] + 2 Al(CH₃)₃ → [vacancy] + 3 AlF(CH₃)₂.", "r²SCAN+rVV10": 2.97, "HSE06-D3(BJ)": 2.65, "rev-vdW-DF2": 2.28, "RPBE": 1.24, "ωB97M-V": 2.76}, {"member": "α-AlF₃(11-20)", "note": "[surface] + 2 Al(CH₃)₃ → [vacancy] + 3 AlF(CH₃)₂. In r²SCAN+rVV10 the vacancy can heal by 0.9 eV.", "r²SCAN+rVV10": 3.74, "HSE06-D3(BJ)": 3.37, "rev-vdW-DF2": 2.95, "RPBE": 1.66, "ωB97M-V": 3.5}], "agreement": {"margin": 0.03, "all methods but RPBE": {"on_each_member's_sign": {"agree": 5, "disagree": 0}, "on_each_pair's_order": {"agree": 9, "disagree": 0, "too_close_to_tell": 1}}, "all methods": {"on_each_member's_sign": {"agree": 5, "disagree": 0}, "on_each_pair's_order": {"agree": 9, "disagree": 0, "too_close_to_tell": 1}}, "HSE06-D3(BJ) against r²SCAN+rVV10": {"on_each_member's_sign": {"agree": 5, "disagree": 0}, "on_each_pair's_order": {"agree": 9, "disagree": 0, "too_close_to_tell": 1}, "mean_difference": -0.416, "mean_absolute_difference_as_percent_of_the_mean_size": 9.9, "mean_absolute_difference_in_changes_between_members_as_percent_of_their_mean_size": 6.6}, "rev-vdW-DF2 against r²SCAN+rVV10": {"on_each_member's_sign": {"agree": 5, "disagree": 0}, "on_each_pair's_order": {"agree": 10, "disagree": 0}, "mean_difference": -0.836, "mean_absolute_difference_as_percent_of_the_mean_size": 20.0, "mean_absolute_difference_in_changes_between_members_as_percent_of_their_mean_size": 13.9}, "ωB97M-V against r²SCAN+rVV10": {"on_each_member's_sign": {"agree": 5, "disagree": 0}, "on_each_pair's_order": {"agree": 10, "disagree": 0}, "mean_difference": -0.236, "mean_absolute_difference_as_percent_of_the_mean_size": 5.6, "mean_absolute_difference_in_changes_between_members_as_percent_of_their_mean_size": 2.5}, "RPBE against r²SCAN+rVV10": {"on_each_member's_sign": {"agree": 5, "disagree": 0}, "on_each_pair's_order": {"agree": 10, "disagree": 0}, "mean_difference": -2.16, "mean_absolute_difference_as_percent_of_the_mean_size": 51.5, "mean_absolute_difference_in_changes_between_members_as_percent_of_their_mean_size": 34.0}}}]}